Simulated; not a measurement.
{"series": "dissociative adsorption, as the reaction changes (crystal: Si; face: (001)-2×1 with rebonded SB steps; cover of the other sites: H; at two neighbouring rebonded atoms at a step's foot (bare Si and bare Si))", "what_changes": "the reaction", "about": "These values are gathered from the members' own records, and the series may have further members that aren't given here. A pair of members is compared in the methods that have both. The methods disagree on it if two put it in opposite orders, each by more than any stated margin, and it's otherwise too close to tell if one is within that margin. Signs are counted likewise. A percentage is null where the mean size is within the margin. Agreement between methods doesn't show that they're right.", "quantities": [{"quantity": "the barrier from the lowest earlier minimum on the surface to the saddle, in eV"}, {"quantity": "the largest rise on the whole way from the reactants to the products, any desorption included, in eV"}, {"quantity": "the saddle's energy from the gas, in eV"}, {"quantity": "the adsorption energy, in eV", "methods_and_checks": ["Plane-wave PAW DFT on slabs in the DFT code, with no zero-point terms. A learned potential proposed the structures, r²SCAN+rVV10 converged them, and any other method is a single point on those. This sort of step missed our check against measurements. Against 3 measured activation energies of hydrides' and HCl's sticking on Si(001) and Ge(001), with zero-point terms added and the lowest of our mechanisms for each, r²SCAN+rVV10 was off by 0.33 eV on average (98% of their mean size), and too low in each. On the same structures the error was 0.26 eV (77%) in HSE06-D3(BJ), 0.21 eV (62%) in rev-vdW-DF2, 0.19 eV (57%) in RPBE. An apparent activation energy of sticking is only a rough measure of the saddle's energy from the gas. RPBE has no dispersion term, so can put a state that dispersion binds, as it does a large adsorbed molecule, far too high. The methods' agreement is therefore also counted without it."], "members": [{"member": "Al(CH₃)₃(g) → Al(CH₃)₂* + CH₃*", "r²SCAN+rVV10": -0.85, "HSE06-D3(BJ)": -0.99, "rev-vdW-DF2": -1.02, "RPBE": -0.22}, {"member": "AsCl₃(g) → AsCl₂* + Cl*", "r²SCAN+rVV10": -1.55, "HSE06-D3(BJ)": -1.72, "rev-vdW-DF2": -1.66, "RPBE": -0.49, "ωB97M-V": -1.67}, {"member": "AsH₂C(CH₃)₃(g) → AsHC(CH₃)₃* + H*", "note": "Its own record lists a doubt.", "r²SCAN+rVV10": -1.27, "HSE06-D3(BJ)": -1.55, "rev-vdW-DF2": -1.34, "RPBE": -0.45}, {"member": "AsH₃(g) → AsH₂* + H*", "r²SCAN+rVV10": -0.66, "HSE06-D3(BJ)": -0.88, "rev-vdW-DF2": -0.77, "RPBE": -0.36}, {"member": "B(CH₃)₃(g) → B(CH₃)₂* + CH₃*", "r²SCAN+rVV10": -0.61, "HSE06-D3(BJ)": -0.69, "rev-vdW-DF2": -0.84, "RPBE": 0.03, "ωB97M-V": -0.73}, {"member": "B₂H₆(g) → BH₃* + BH₃(g)", "note": "Its own record lists a doubt.", "r²SCAN+rVV10": -0.22, "HSE06-D3(BJ)": -0.29, "rev-vdW-DF2": -0.26, "RPBE": 0.1}, {"member": "Ga(C₂H₅)₃(g) → Ga(C₂H₅)₂* + C₂H₅*", "r²SCAN+rVV10": -1.04, "HSE06-D3(BJ)": -1.18, "rev-vdW-DF2": -1.2, "RPBE": 0.14}, {"member": "GeCl₄(g) → GeCl₃* + Cl*", "note": "Its own record lists a doubt.", "r²SCAN+rVV10": -0.42, "HSE06-D3(BJ)": -0.59, "rev-vdW-DF2": -0.43, "RPBE": 0.24}, {"member": "GeH₃CH₃(g) → GeH₂CH₃* + H*", "r²SCAN+rVV10": -0.39, "HSE06-D3(BJ)": -0.53, "rev-vdW-DF2": -0.59, "RPBE": 0.08}, {"member": "GeH₃Cl(g) → GeH₃* + Cl*", "note": "Its own record lists a doubt.", "r²SCAN+rVV10": -0.42, "HSE06-D3(BJ)": -0.6, "rev-vdW-DF2": -0.64, "RPBE": 0.04}, {"member": "GeH₃C₄H₉(g) → GeH₂C₄H₉* + H*", "note": "Its own record lists a doubt.", "r²SCAN+rVV10": -0.6, "HSE06-D3(BJ)": -0.78, "rev-vdW-DF2": -0.82, "RPBE": 0.04}, {"member": "GeH₃SiH₃(g) → GeH₂SiH₃* + H*", "r²SCAN+rVV10": -0.45, "HSE06-D3(BJ)": -0.65, "rev-vdW-DF2": -0.67, "RPBE": 0.06}, {"member": "GeH₃SiH₃(g) → GeH₃* + SiH₃*", "note": "Its own record lists a doubt.", "r²SCAN+rVV10": -0.44, "HSE06-D3(BJ)": -0.65, "rev-vdW-DF2": -0.67, "RPBE": 0.06}, {"member": "GeH₄(g) → GeH₃* + H*", "note": "Its own record lists a doubt.", "r²SCAN+rVV10": -0.22, "HSE06-D3(BJ)": -0.33, "rev-vdW-DF2": -0.24, "RPBE": 0.12}, {"member": "Ge₂H₆(g) → GeH₃* + GeH₃*", "note": "Its own record lists a doubt.", "r²SCAN+rVV10": -0.42, "HSE06-D3(BJ)": -0.63, "rev-vdW-DF2": -0.64, "RPBE": 0.07}, {"member": "Ge₂H₆(g) → Ge₂H₅* + H*", "note": "Its own record lists a doubt.", "r²SCAN+rVV10": -0.42, "HSE06-D3(BJ)": -0.63, "rev-vdW-DF2": -0.64, "RPBE": 0.07}, {"member": "H₂O(g) → OH* + H*", "r²SCAN+rVV10": -0.7, "HSE06-D3(BJ)": -0.69, "rev-vdW-DF2": -0.81, "RPBE": -0.43}, {"member": "H₂S(g) → SH* + H*", "note": "Its own record lists a doubt.", "r²SCAN+rVV10": -0.57, "HSE06-D3(BJ)": -0.67, "rev-vdW-DF2": -0.75, "RPBE": -0.33}, {"member": "H₂Se(g) → SeH* + H*", "r²SCAN+rVV10": -0.3, "HSE06-D3(BJ)": -0.41, "rev-vdW-DF2": -0.32, "RPBE": 0.07}, {"member": "In(CH₃)₃(g) → In(CH₃)₂* + CH₃*", "note": "Its own record lists a doubt.", "r²SCAN+rVV10": -0.81, "HSE06-D3(BJ)": -0.88, "rev-vdW-DF2": -0.82, "RPBE": 0.11}, {"member": "NH₃(g) → NH₂* + H*", "r²SCAN+rVV10": -1.32, "HSE06-D3(BJ)": -1.38, "rev-vdW-DF2": -1.42, "RPBE": -1.01}, {"member": "P(SiH₃)₃(g) → P(SiH₃)₂* + SiH₃*", "r²SCAN+rVV10": -1.52, "HSE06-D3(BJ)": -1.98, "rev-vdW-DF2": -1.7, "RPBE": -0.46}, {"member": "PCl₃(g) → PCl₂* + Cl*", "r²SCAN+rVV10": -1.55, "HSE06-D3(BJ)": -1.7, "rev-vdW-DF2": -1.67, "RPBE": -0.5, "ωB97M-V": -1.68}, {"member": "PH₂C(CH₃)₃(g) → PHC(CH₃)₃* + H*", "r²SCAN+rVV10": -1.63, "HSE06-D3(BJ)": -1.86, "rev-vdW-DF2": -1.69, "RPBE": -0.75}, {"member": "PH₂C(CH₃)₃(g) → PH₂* + C(CH₃)₃*", "r²SCAN+rVV10": -1.63, "HSE06-D3(BJ)": -1.86, "rev-vdW-DF2": -1.69, "RPBE": -0.76}, {"member": "PH₃(g) → PH₂* + H*", "r²SCAN+rVV10": -0.96, "HSE06-D3(BJ)": -1.12, "rev-vdW-DF2": -1.06, "RPBE": -0.63}, {"member": "Sb(CH₃)₃(g) → Sb(CH₃)₂* + CH₃*", "r²SCAN+rVV10": -1.45, "HSE06-D3(BJ)": -1.78, "rev-vdW-DF2": -1.5, "RPBE": -0.75}, {"member": "Si(SiH₃)₄(g) → Si(SiH₃)₃* + SiH₃*", "note": "Its own record lists a doubt.", "r²SCAN+rVV10": -0.65, "HSE06-D3(BJ)": -1.0, "rev-vdW-DF2": -0.74, "RPBE": 0.42}, {"member": "SiCl₄(g) → SiCl₃* + Cl*", "r²SCAN+rVV10": -0.39, "HSE06-D3(BJ)": -0.55, "rev-vdW-DF2": -0.4, "RPBE": 0.23}, {"member": "SiF₄(g) → SiF₃* + F*", "note": "Its own record lists a doubt.", "r²SCAN+rVV10": -0.28, "HSE06-D3(BJ)": -0.31, "rev-vdW-DF2": -0.23, "RPBE": 0.18}, {"member": "SiHCl₃(g) → SiCl₃* + H*", "r²SCAN+rVV10": -0.36, "HSE06-D3(BJ)": -0.55, "rev-vdW-DF2": -0.41, "RPBE": 0.18}, {"member": "SiHCl₃(g) → SiHCl₂* + Cl*", "note": "Its own record lists a doubt.", "r²SCAN+rVV10": -0.39, "HSE06-D3(BJ)": -0.58, "rev-vdW-DF2": -0.41, "RPBE": 0.24}, {"member": "SiH₂Br₂(g) → SiH₂Br* + Br*", "note": "Its own record lists a doubt.", "r²SCAN+rVV10": -0.39, "HSE06-D3(BJ)": -0.64, "rev-vdW-DF2": -0.62, "RPBE": 0.08}, {"member": "SiH₂Cl₂(g) → SiHCl₂* + H*", "note": "Its own record lists a doubt.", "r²SCAN+rVV10": -0.35, "HSE06-D3(BJ)": -0.51, "rev-vdW-DF2": -0.4, "RPBE": 0.16}, {"member": "SiH₂Cl₂(g) → SiH₂Cl* + Cl*", "note": "Its own record lists a doubt.", "r²SCAN+rVV10": -0.35, "HSE06-D3(BJ)": -0.52, "rev-vdW-DF2": -0.38, "RPBE": 0.18}, {"member": "SiH₂I₂(g) → SiH₂I* + I*", "r²SCAN+rVV10": -0.6, "HSE06-D3(BJ)": -0.91, "rev-vdW-DF2": -0.82, "RPBE": -0.05}, {"member": "SiH₃CH₃(g) → SiH₂CH₃* + H*", "note": "Its own record lists a doubt.", "r²SCAN+rVV10": -0.31, "HSE06-D3(BJ)": -0.46, "rev-vdW-DF2": -0.53, "RPBE": 0.11}, {"member": "SiH₃CH₃(g) → SiH₃* + CH₃*", "r²SCAN+rVV10": -0.3, "HSE06-D3(BJ)": -0.44, "rev-vdW-DF2": -0.33, "RPBE": 0.18}, {"member": "SiH₃Cl(g) → SiH₂Cl* + H*", "note": "Its own record lists a doubt.", "r²SCAN+rVV10": -0.31, "HSE06-D3(BJ)": -0.46, "rev-vdW-DF2": -0.37, "RPBE": 0.1}, {"member": "SiH₃Cl(g) → SiH₃* + Cl*", "r²SCAN+rVV10": -0.31, "HSE06-D3(BJ)": -0.42, "rev-vdW-DF2": -0.31, "RPBE": 0.15}, {"member": "SiH₄(g) → SiH₃* + H*", "r²SCAN+rVV10": -0.21, "HSE06-D3(BJ)": -0.31, "rev-vdW-DF2": -0.23, "RPBE": 0.11}, {"member": "Si₂Cl₆(g) → SiCl₃* + SiCl₃*", "r²SCAN+rVV10": -1.29, "HSE06-D3(BJ)": -1.66, "rev-vdW-DF2": -1.51, "RPBE": 0.05, "ωB97M-V": -1.81}, {"member": "Si₂Cl₆(g) → Si₂Cl₅* + Cl*", "note": "Its own record lists a doubt.", "r²SCAN+rVV10": -1.27, "HSE06-D3(BJ)": -1.65, "rev-vdW-DF2": -1.49, "RPBE": 0.12}, {"member": "Si₂H₆(g) → SiH₃* + SiH₃*", "r²SCAN+rVV10": -0.39, "HSE06-D3(BJ)": -0.59, "rev-vdW-DF2": -0.44, "RPBE": 0.21}, {"member": "Si₂H₆(g) → Si₂H₅* + H*", "r²SCAN+rVV10": -0.4, "HSE06-D3(BJ)": -0.61, "rev-vdW-DF2": -0.46, "RPBE": 0.23}, {"member": "Si₃H₈(g) → SiH(SiH₃)₂* + H*", "r²SCAN+rVV10": -0.59, "HSE06-D3(BJ)": -0.87, "rev-vdW-DF2": -0.81, "RPBE": 0.22}, {"member": "Si₃H₈(g) → Si₂H₅* + SiH₃*", "note": "Its own record lists a doubt.", "r²SCAN+rVV10": -0.61, "HSE06-D3(BJ)": -0.91, "rev-vdW-DF2": -0.83, "RPBE": 0.23}, {"member": "Si₃H₈(g) → Si₃H₇* + H*", "r²SCAN+rVV10": -0.61, "HSE06-D3(BJ)": -0.91, "rev-vdW-DF2": -0.83, "RPBE": 0.24}, {"member": "Si₄H₁₀(g) → Si₂H₅* + Si₂H₅*", "note": "Its own record lists a doubt.", "r²SCAN+rVV10": -0.69, "HSE06-D3(BJ)": -1.04, "rev-vdW-DF2": -0.94, "RPBE": 0.2}], "agreement": {"margin": 0.03, "all methods but RPBE": {"on_each_member's_sign": {"agree": 49, "disagree": 0}, "on_each_pair's_order": {"agree": 990, "disagree": 42, "too_close_to_tell": 144}}, "all methods": {"on_each_member's_sign": {"agree": 14, "disagree": 34, "too_close_to_tell": 1}, "on_each_pair's_order": {"agree": 657, "disagree": 302, "too_close_to_tell": 217}}, "HSE06-D3(BJ) against r²SCAN+rVV10": {"on_each_member's_sign": {"agree": 49, "disagree": 0}, "on_each_pair's_order": {"agree": 1027, "disagree": 16, "too_close_to_tell": 133}, "mean_difference": -0.193, "mean_absolute_difference_as_percent_of_the_mean_size": 28.3, "mean_absolute_difference_in_changes_between_members_as_percent_of_their_mean_size": 23.4}, "rev-vdW-DF2 against r²SCAN+rVV10": {"on_each_member's_sign": {"agree": 49, "disagree": 0}, "on_each_pair's_order": {"agree": 1010, "disagree": 22, "too_close_to_tell": 144}, "mean_difference": -0.12, "mean_absolute_difference_as_percent_of_the_mean_size": 17.9, "mean_absolute_difference_in_changes_between_members_as_percent_of_their_mean_size": 21.5}, "ωB97M-V against r²SCAN+rVV10": {"on_each_member's_sign": {"agree": 4, "disagree": 0}, "on_each_pair's_order": {"agree": 3, "disagree": 2, "too_close_to_tell": 1}, "mean_difference": -0.222, "mean_absolute_difference_as_percent_of_the_mean_size": 17.8, "mean_absolute_difference_in_changes_between_members_as_percent_of_their_mean_size": 39.3}, "RPBE against r²SCAN+rVV10": {"on_each_member's_sign": {"agree": 14, "disagree": 34, "too_close_to_tell": 1}, "on_each_pair's_order": {"agree": 696, "disagree": 258, "too_close_to_tell": 222}, "mean_difference": 0.639, "mean_absolute_difference_as_percent_of_the_mean_size": 93.6, "mean_absolute_difference_in_changes_between_members_as_percent_of_their_mean_size": 67.6}}}, {"quantity": "the reaction energy, in eV", "methods_and_checks": ["Plane-wave PAW DFT on slabs in the DFT code, with no zero-point terms. A learned potential proposed the structures, r²SCAN+rVV10 converged them, and any other method is a single point on those. This sort of step missed our check against measurements. Against 3 measured activation energies of hydrides' and HCl's sticking on Si(001) and Ge(001), with zero-point terms added and the lowest of our mechanisms for each, r²SCAN+rVV10 was off by 0.33 eV on average (98% of their mean size), and too low in each. On the same structures the error was 0.26 eV (77%) in HSE06-D3(BJ), 0.21 eV (62%) in rev-vdW-DF2, 0.19 eV (57%) in RPBE. An apparent activation energy of sticking is only a rough measure of the saddle's energy from the gas. RPBE has no dispersion term, so can put a state that dispersion binds, as it does a large adsorbed molecule, far too high. The methods' agreement is therefore also counted without it."], "members": [{"member": "Al(CH₃)₃(g) → Al(CH₃)₂* + CH₃*", "r²SCAN+rVV10": -2.78, "HSE06-D3(BJ)": -2.95, "rev-vdW-DF2": -2.77, "RPBE": -2.06}, {"member": "AsCl₃(g) → AsCl₂* + Cl*", "r²SCAN+rVV10": -3.45, "HSE06-D3(BJ)": -3.71, "rev-vdW-DF2": -3.4, "RPBE": -2.51, "ωB97M-V": -3.94}, {"member": "AsH₂C(CH₃)₃(g) → AsHC(CH₃)₃* + H*", "note": "Its own record lists a doubt.", "r²SCAN+rVV10": -2.94, "HSE06-D3(BJ)": -3.12, "rev-vdW-DF2": -2.9, "RPBE": -1.97}, {"member": "AsH₃(g) → AsH₂* + H*", "r²SCAN+rVV10": -2.72, "HSE06-D3(BJ)": -2.85, "rev-vdW-DF2": -2.69, "RPBE": -2.29}, {"member": "B(CH₃)₃(g) → B(CH₃)₂* + CH₃*", "r²SCAN+rVV10": -2.32, "HSE06-D3(BJ)": -2.42, "rev-vdW-DF2": -2.31, "RPBE": -1.61, "ωB97M-V": -2.69}, {"member": "BCl₃(g) → BCl₂* + Cl*", "r²SCAN+rVV10": -2.62, "HSE06-D3(BJ)": -2.76, "rev-vdW-DF2": -2.61, "RPBE": -1.94, "ωB97M-V": -3.01}, {"member": "BH₃(g) → BH₂* + H*", "note": "Its own record lists a doubt. In its lowest product a bond of the surface's own has opened. In its lowest product a fragment is also bonded to a further atom of the surface, and other members may have missed such a form.", "r²SCAN+rVV10": -3.08, "HSE06-D3(BJ)": -3.14, "rev-vdW-DF2": -3.05, "RPBE": -2.6, "ωB97M-V": -3.27}, {"member": "B₂H₆(g) → BH₃* + BH₃(g)", "note": "Other bonds changed too, so its value isn't this step's."}, {"member": "Ga(CH₃)₃(g) → Ga(CH₃)₂* + CH₃*", "note": "Its own record lists a doubt.", "r²SCAN+rVV10": -3.01, "HSE06-D3(BJ)": -3.16, "rev-vdW-DF2": -2.98, "RPBE": -2.28, "ωB97M-V": -3.35}, {"member": "Ga(C₂H₅)₃(g) → Ga(C₂H₅)₂* + C₂H₅*", "note": "In RPBE another of its products lies lower.", "r²SCAN+rVV10": -3.39, "HSE06-D3(BJ)": -3.6, "rev-vdW-DF2": -3.37, "RPBE": -2.13}, {"member": "GaCl₃(g) → GaCl₂* + Cl*", "r²SCAN+rVV10": -3.08, "HSE06-D3(BJ)": -3.25, "rev-vdW-DF2": -3.09, "RPBE": -2.36, "ωB97M-V": -3.44}, {"member": "GeCl₄(g) → GeCl₃* + Cl*", "note": "Its own record lists a doubt.", "r²SCAN+rVV10": -3.38, "HSE06-D3(BJ)": -3.62, "rev-vdW-DF2": -3.43, "RPBE": -2.5}, {"member": "GeH₃CH₃(g) → GeH₂CH₃* + H*", "r²SCAN+rVV10": -2.68, "HSE06-D3(BJ)": -2.82, "rev-vdW-DF2": -2.66, "RPBE": -2.16}, {"member": "GeH₃Cl(g) → GeH₃* + Cl*", "note": "Its own record lists a doubt.", "r²SCAN+rVV10": -2.94, "HSE06-D3(BJ)": -3.09, "rev-vdW-DF2": -2.93, "RPBE": -2.38}, {"member": "GeH₃C₄H₉(g) → GeH₂C₄H₉* + H*", "note": "Its own record lists a doubt.", "r²SCAN+rVV10": -2.82, "HSE06-D3(BJ)": -3.01, "rev-vdW-DF2": -2.82, "RPBE": -2.04}, {"member": "GeH₃SiH₃(g) → GeH₂SiH₃* + H*", "r²SCAN+rVV10": -2.78, "HSE06-D3(BJ)": -2.97, "rev-vdW-DF2": -2.77, "RPBE": -2.16}, {"member": "GeH₃SiH₃(g) → GeH₃* + SiH₃*", "note": "Its own record lists a doubt.", "r²SCAN+rVV10": -2.73, "HSE06-D3(BJ)": -2.96, "rev-vdW-DF2": -2.74, "RPBE": -2.1}, {"member": "GeH₄(g) → GeH₃* + H*", "note": "Its own record lists a doubt.", "r²SCAN+rVV10": -2.62, "HSE06-D3(BJ)": -2.75, "rev-vdW-DF2": -2.6, "RPBE": -2.21}, {"member": "Ge₂H₆(g) → GeH₃* + GeH₃*", "note": "Its own record lists a doubt.", "r²SCAN+rVV10": -2.73, "HSE06-D3(BJ)": -2.97, "rev-vdW-DF2": -2.72, "RPBE": -2.09}, {"member": "Ge₂H₆(g) → Ge₂H₅* + H*", "note": "Its own record lists a doubt.", "r²SCAN+rVV10": -2.78, "HSE06-D3(BJ)": -2.99, "rev-vdW-DF2": -2.76, "RPBE": -2.07}, {"member": "H₂O(g) → OH* + H*", "r²SCAN+rVV10": -2.95, "HSE06-D3(BJ)": -2.83, "rev-vdW-DF2": -2.86, "RPBE": -2.52, "ωB97M-V": -3.28}, {"member": "H₂S(g) → SH* + H*", "note": "Its own record lists a doubt.", "r²SCAN+rVV10": -2.87, "HSE06-D3(BJ)": -2.91, "rev-vdW-DF2": -2.82, "RPBE": -2.45}, {"member": "H₂Se(g) → SeH* + H*", "r²SCAN+rVV10": -2.98, "HSE06-D3(BJ)": -3.07, "rev-vdW-DF2": -2.93, "RPBE": -2.55}, {"member": "In(CH₃)₃(g) → In(CH₃)₂* + CH₃*", "note": "Its own record lists a doubt.", "r²SCAN+rVV10": -3.29, "HSE06-D3(BJ)": -3.45, "rev-vdW-DF2": -3.22, "RPBE": -2.46}, {"member": "InCl₃(g) → InCl₂* + Cl*", "note": "Its value was withheld."}, {"member": "NH₃(g) → NH₂* + H*", "r²SCAN+rVV10": -2.55, "HSE06-D3(BJ)": -2.5, "rev-vdW-DF2": -2.49, "RPBE": -2.12}, {"member": "P(SiH₃)₃(g) → P(SiH₃)₂* + SiH₃*", "r²SCAN+rVV10": -2.87, "HSE06-D3(BJ)": -3.27, "rev-vdW-DF2": -2.93, "RPBE": -1.82}, {"member": "PCl₃(g) → PCl₂* + Cl*", "r²SCAN+rVV10": -3.39, "HSE06-D3(BJ)": -3.62, "rev-vdW-DF2": -3.35, "RPBE": -2.5, "ωB97M-V": -3.84}, {"member": "PH₂C(CH₃)₃(g) → PHC(CH₃)₃* + H*", "r²SCAN+rVV10": -2.82, "HSE06-D3(BJ)": -2.96, "rev-vdW-DF2": -2.79, "RPBE": -1.85}, {"member": "PH₂C(CH₃)₃(g) → PH₂* + C(CH₃)₃*", "r²SCAN+rVV10": -2.83, "HSE06-D3(BJ)": -3.03, "rev-vdW-DF2": -2.81, "RPBE": -1.78, "ωB97M-V": -3.29}, {"member": "PH₃(g) → PH₂* + H*", "r²SCAN+rVV10": -2.59, "HSE06-D3(BJ)": -2.68, "rev-vdW-DF2": -2.56, "RPBE": -2.18}, {"member": "Sb(CH₃)₃(g) → Sb(CH₃)₂* + CH₃*", "r²SCAN+rVV10": -3.18, "HSE06-D3(BJ)": -3.45, "rev-vdW-DF2": -3.16, "RPBE": -2.31}, {"member": "SbCl₃(g) → SbCl₂* + Cl*", "r²SCAN+rVV10": -3.2, "HSE06-D3(BJ)": -3.52, "rev-vdW-DF2": -3.18, "RPBE": -2.25, "ωB97M-V": -3.69}, {"member": "SbH₃(g) → SbH₂* + H*", "r²SCAN+rVV10": -2.86, "HSE06-D3(BJ)": -3.04, "rev-vdW-DF2": -2.83, "RPBE": -2.38, "ωB97M-V": -3.21}, {"member": "Si(SiH₃)₄(g) → Si(SiH₃)₃* + SiH₃*", "note": "Its own record lists a doubt.", "r²SCAN+rVV10": -2.97, "HSE06-D3(BJ)": -3.39, "rev-vdW-DF2": -2.99, "RPBE": -1.61}, {"member": "SiCl₄(g) → SiCl₃* + Cl*", "r²SCAN+rVV10": -2.7, "HSE06-D3(BJ)": -2.97, "rev-vdW-DF2": -2.76, "RPBE": -1.89, "ωB97M-V": -3.11}, {"member": "SiF₄(g) → SiF₃* + F*", "note": "Its own record lists a doubt.", "r²SCAN+rVV10": -2.1, "HSE06-D3(BJ)": -2.2, "rev-vdW-DF2": -2.17, "RPBE": -1.77}, {"member": "SiHCl₃(g) → SiCl₃* + H*", "r²SCAN+rVV10": -2.72, "HSE06-D3(BJ)": -2.94, "rev-vdW-DF2": -2.73, "RPBE": -1.96}, {"member": "SiHCl₃(g) → SiHCl₂* + Cl*", "note": "Its own record lists a doubt.", "r²SCAN+rVV10": -2.64, "HSE06-D3(BJ)": -2.9, "rev-vdW-DF2": -2.69, "RPBE": -1.91}, {"member": "SiH₂Br₂(g) → SiH₂Br* + Br*", "note": "Its own record lists a doubt.", "r²SCAN+rVV10": -2.69, "HSE06-D3(BJ)": -2.96, "rev-vdW-DF2": -2.71, "RPBE": -2.0}, {"member": "SiH₂Cl₂(g) → SiHCl₂* + H*", "note": "Its own record lists a doubt.", "r²SCAN+rVV10": -2.66, "HSE06-D3(BJ)": -2.85, "rev-vdW-DF2": -2.66, "RPBE": -1.99}, {"member": "SiH₂Cl₂(g) → SiH₂Cl* + Cl*", "note": "Its own record lists a doubt.", "r²SCAN+rVV10": -2.54, "HSE06-D3(BJ)": -2.75, "rev-vdW-DF2": -2.57, "RPBE": -1.94}, {"member": "SiH₂I₂(g) → SiH₂I* + I*", "r²SCAN+rVV10": -2.84, "HSE06-D3(BJ)": -3.21, "rev-vdW-DF2": -2.86, "RPBE": -1.89}, {"member": "SiH₃CH₃(g) → SiH₂CH₃* + H*", "note": "Its own record lists a doubt.", "r²SCAN+rVV10": -2.54, "HSE06-D3(BJ)": -2.69, "rev-vdW-DF2": -2.52, "RPBE": -2.02}, {"member": "SiH₃CH₃(g) → SiH₃* + CH₃*", "r²SCAN+rVV10": -2.5, "HSE06-D3(BJ)": -2.67, "rev-vdW-DF2": -2.51, "RPBE": -1.99}, {"member": "SiH₃Cl(g) → SiH₂Cl* + H*", "note": "Its own record lists a doubt.", "r²SCAN+rVV10": -2.57, "HSE06-D3(BJ)": -2.72, "rev-vdW-DF2": -2.55, "RPBE": -2.03}, {"member": "SiH₃Cl(g) → SiH₃* + Cl*", "r²SCAN+rVV10": -2.55, "HSE06-D3(BJ)": -2.72, "rev-vdW-DF2": -2.57, "RPBE": -2.06}, {"member": "SiH₄(g) → SiH₃* + H*", "r²SCAN+rVV10": -2.49, "HSE06-D3(BJ)": -2.62, "rev-vdW-DF2": -2.47, "RPBE": -2.1}, {"member": "Si₂Cl₆(g) → SiCl₃* + SiCl₃*", "r²SCAN+rVV10": -3.12, "HSE06-D3(BJ)": -3.5, "rev-vdW-DF2": -3.14, "RPBE": -1.62, "ωB97M-V": -3.69}, {"member": "Si₂Cl₆(g) → Si₂Cl₅* + Cl*", "note": "Its own record lists a doubt.", "r²SCAN+rVV10": -2.85, "HSE06-D3(BJ)": -3.21, "rev-vdW-DF2": -2.9, "RPBE": -1.63}, {"member": "Si₂H₆(g) → SiH₃* + SiH₃*", "r²SCAN+rVV10": -2.73, "HSE06-D3(BJ)": -2.96, "rev-vdW-DF2": -2.74, "RPBE": -2.12}, {"member": "Si₂H₆(g) → Si₂H₅* + H*", "r²SCAN+rVV10": -2.65, "HSE06-D3(BJ)": -2.84, "rev-vdW-DF2": -2.64, "RPBE": -2.05}, {"member": "Si₃H₈(g) → SiH(SiH₃)₂* + H*", "note": "In RPBE another of its products lies lower.", "r²SCAN+rVV10": -2.83, "HSE06-D3(BJ)": -3.11, "rev-vdW-DF2": -2.83, "RPBE": -1.89}, {"member": "Si₃H₈(g) → Si₂H₅* + SiH₃*", "note": "Its own record lists a doubt.", "r²SCAN+rVV10": -2.86, "HSE06-D3(BJ)": -3.15, "rev-vdW-DF2": -2.87, "RPBE": -1.98}, {"member": "Si₃H₈(g) → Si₃H₇* + H*", "r²SCAN+rVV10": -2.8, "HSE06-D3(BJ)": -3.05, "rev-vdW-DF2": -2.79, "RPBE": -1.93}, {"member": "Si₄H₁₀(g) → Si₂H₅* + Si₂H₅*", "note": "Its own record lists a doubt.", "r²SCAN+rVV10": -2.99, "HSE06-D3(BJ)": -3.35, "rev-vdW-DF2": -3.01, "RPBE": -1.84}, {"member": "SnCl₄(g) → SnCl₃* + Cl*", "r²SCAN+rVV10": -3.46, "HSE06-D3(BJ)": -3.74, "rev-vdW-DF2": -3.5, "RPBE": -2.56, "ωB97M-V": -3.88}, {"member": "SnH₄(g) → SnH₃* + H*", "r²SCAN+rVV10": -2.8, "HSE06-D3(BJ)": -2.95, "rev-vdW-DF2": -2.76, "RPBE": -2.35, "ωB97M-V": -3.14}], "agreement": {"margin": 0.03, "all methods but RPBE": {"on_each_member's_sign": {"agree": 56, "disagree": 0}, "on_each_pair's_order": {"agree": 1281, "disagree": 71, "too_close_to_tell": 188}}, "all methods": {"on_each_member's_sign": {"agree": 56, "disagree": 0}, "on_each_pair's_order": {"agree": 748, "disagree": 598, "too_close_to_tell": 194}}, "HSE06-D3(BJ) against r²SCAN+rVV10": {"on_each_member's_sign": {"agree": 56, "disagree": 0}, "on_each_pair's_order": {"agree": 1289, "disagree": 69, "too_close_to_tell": 182}, "mean_difference": -0.198, "mean_absolute_difference_as_percent_of_the_mean_size": 7.2, "mean_absolute_difference_in_changes_between_members_as_percent_of_their_mean_size": 35.8}, "rev-vdW-DF2 against r²SCAN+rVV10": {"on_each_member's_sign": {"agree": 56, "disagree": 0}, "on_each_pair's_order": {"agree": 1366, "disagree": 2, "too_close_to_tell": 172}, "mean_difference": 0.00643, "mean_absolute_difference_as_percent_of_the_mean_size": 1.0, "mean_absolute_difference_in_changes_between_members_as_percent_of_their_mean_size": 12.1}, "ωB97M-V against r²SCAN+rVV10": {"on_each_member's_sign": {"agree": 15, "disagree": 0}, "on_each_pair's_order": {"agree": 95, "disagree": 1, "too_close_to_tell": 9}, "mean_difference": -0.397, "mean_absolute_difference_as_percent_of_the_mean_size": 13.3, "mean_absolute_difference_in_changes_between_members_as_percent_of_their_mean_size": 27.3}, "RPBE against r²SCAN+rVV10": {"on_each_member's_sign": {"agree": 56, "disagree": 0}, "on_each_pair's_order": {"agree": 872, "disagree": 460, "too_close_to_tell": 208}, "mean_difference": 0.733, "mean_absolute_difference_as_percent_of_the_mean_size": 25.9, "mean_absolute_difference_in_changes_between_members_as_percent_of_their_mean_size": 95.6}}}]}